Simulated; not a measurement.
{"step": "Mo(CH2CHCH2)Cp(CO)2* → Mo(cyclo[CCHCHCHCH])(CH2CHCH2)(CO)2* + H*", "abbreviations": {"Cp": "cyclopentadienyl, C5H5"}, "face": "Mo(111)", "about": "Part of a network of reactions for the thermal atomic layer deposition of Mo on itself. The slab was cut from the crystal at rev-vdW-DF2's lattice (a = 3.149 Å), and is 9.7 Å thick, with its lowest 50% of atoms held. In rev-vdW-DF2 its surface energy is 8% above that of the lowest face that was tried, (110). In rev-vdW-DF2's tests of this slab with Cl, CO and an adatom, a finer k-mesh than the energies' moved an energy of adsorption by up to 0.03 eV (1.5%), a wider cell (where the site was the same) by 0.010 eV (0.6%), and more held layers by 0.06 eV (3.7%), where the percentages are of those energies' mean size.", "method": "Plane-wave PAW DFT in our DFT code. rev-vdW-DF2 made the structures and vibrations, from starts that learned potentials proposed, and r²SCAN+rVV10, optB88-vdW and RPBE are single points on those structures. optB88-vdW is close kin to rev-vdW-DF2, so their agreement shows little, and RPBE has no dispersion, so it binds large fragments too weakly. A star marks what is adsorbed. Each fragment is alone in its cell on a clean face, where a film that grows is crowded and rough. Energies are electronic, with no zero-point energy unless they say so. The slab is Mo108, with its lowest 54 atoms held, in a cell of 1.55 nm² by 27.5 Å, with a dipole correction. Its k-mesh is 2×2 shifted for structures and 2×2 shifted for energies, which are extrapolated from a Gaussian smearing of 0.2 eV. Each energy had a search for lower electronic states. rev-vdW-DF2's also tested for a magnet, and the other methods have spin only where it found one. Wavenumbers are with the slab held still, so by the reduced mass the stretch of a bond to one of its atoms is too low, by up to about half where that atom is much the lighter. Reactants and products are each at their lowest found, and apart, from runs that aren't among those timed here. For a metal complex that any cycle doses, a whole silane, H2, O2, O3 and N2O, that is only among the forms in which it lands from the gas. Free molecules and solids were relaxed in rev-vdW-DF2 too, in cells and meshes of their own, and each method has one cutoff for them and the slab. Atoms count as bonded within 1.22 times the sum of their covalent radii plus 0.1 Å, and hollows of different stacking aren't told apart.", "search": "The learned potential PET-MAD began 18 scans and 40 guesses with the bonds half made, and refined the lowest, which it also tried at 24 other places. Another learned potential climbed from 32 copies of the lowest tops. A second search began from a low pose of Mo(CH2CHCH2)Cp(CO)2* that DFT had relaxed. DFT tried 3 of the lowest paths, and a lower one may exist. Moves between sites and conformers are taken to be faster than the step. One calculator jumped between all these structures, which is the likely cause of any warning on its trajectory's energy.", "known_errors": ["Against 15 barriers of small molecules on Ru, Rh, Ir and NiAl, derived from measurements (three are those of functionals that match molecular beams, one of them RPBE), the mean absolute error was 0.41 eV (46% of the mean size) in rev-vdW-DF2, 0.50 (55%) in r²SCAN+rVV10, 0.35 (39%) in optB88-vdW and 0.16 (18%) in RPBE. On average rev-vdW-DF2 put the 7 from the gas 0.56 eV (77%) too low, the 5 splittings on the surface 0.29 eV (31%) too low and the 3 recombinations 0.28 eV (22%) too high. In rev-vdW-DF2, 29 differences between them of over 0.2 eV (0.87 on average) were 58% off, and 86% had the right sign. So rev-vdW-DF2 missed our pass mark (0.2 eV and 25%, with differences under 50% off and 85% right in sign). RPBE met it. Trends between faces are barely tested. No measured case had a halogen, a precursor or a large ligand, or was on Mo or a silicide.", "In all 26 whole reactions that were checked against tabulated enthalpies (of metal halides, carbonyls and RuO₄), all four methods put the way from the gaseous precursor to the film too far uphill, by a mean 1.6 to 1.9 eV a molecule (47% to 57% of the mean size). Their spread doesn't show this error, and how it's shared among the steps is unknown.", "A random 162 steps were searched again on PET-MAD alone, about three times as hard and from another seed. In rev-vdW-DF2 its top was over 0.1 eV lower (about 14% of a typical barrier) in 24, and that much higher in 11. Only 10 of the lower ones were converged saddles that lead to the products, and those were at most 0.5 eV lower.", "As a test of the program alone, VASP made r²SCAN+rVV10 single points on the same structures for 1099 steps of smaller fragments without spin. Its barriers differed from our DFT code's by a mean 0.004 eV (0.6% of their mean size), and by at most 0.03."], "outcome": "The top is a saddle that was converged on DFT's forces, with a negative curvature along its mode. DFT relaxations from its two sides gave the structures before and after it. Those could stop at 0.05 eV/Å, so either may be a shelf and no true minimum.", "top_above_the_reactants_eV": {"rev-vdW-DF2": 0.69, "r²SCAN+rVV10": 0.74, "optB88-vdW": 0.78, "RPBE": 0.9, "range": "0.21 eV, 27% of their mean size (0.09 eV without RPBE)"}, "top_above_the_free_molecule_eV": {"rev-vdW-DF2": -4.29, "r²SCAN+rVV10": -4.86, "optB88-vdW": -3.95, "RPBE": -1.35, "range": "3.51 eV, 97% of their mean size (0.91 eV without RPBE)", "signs": "agree"}, "reaction_energy_eV": {"rev-vdW-DF2": 0.0, "r²SCAN+rVV10": -0.04, "optB88-vdW": -0.01, "RPBE": -0.02, "range": "0.04 eV, of values near zero (0.04 eV without RPBE)", "signs": "too near zero to tell"}, "rates": {"about": "By transition-state theory, at kT/h over the highest in free energy of the top and the two sides, with no tunnelling, diffusion or count of equivalent paths. Where two fragments meet, a constant is per site, and is to be multiplied by both coverages. The adsorbate's atoms vibrate harmonically on a rigid slab, with imaginary modes and those under 50 cm⁻¹ raised to that, which understates the entropy of what is loosely bound.", "°C": [200, 300, 400], "forward": {"rev-vdW-DF2_zero_point_change_to_the_top_eV": -0.19, "rev-vdW-DF2_prefactor_over_the_top_at_300_°C_per_s": "1.0e+12", "log10_rate_constant_per_s": {"rev-vdW-DF2": [6.6, 7.6, 8.3], "r²SCAN+rVV10": [6.1, 7.2, 7.9], "optB88-vdW": [5.7, 6.8, 7.6], "RPBE": [4.4, 5.8, 6.7], "range": [2.2, 1.8, 1.6], "range_without_RPBE": [0.9, 0.8, 0.7]}}, "backward": {"rev-vdW-DF2_zero_point_change_to_the_top_eV": -0.05, "rev-vdW-DF2_prefactor_over_the_top_at_300_°C_per_s": "1.7e+12", "log10_rate_constant_per_s": {"rev-vdW-DF2": [5.4, 6.6, 7.4], "r²SCAN+rVV10": [4.4, 5.8, 6.8], "optB88-vdW": [4.3, 5.7, 6.7], "RPBE": [2.9, 4.5, 5.7], "range": [2.5, 2.1, 1.7], "range_without_RPBE": [1.1, 0.9, 0.7]}}, "from_the_gas": {"about": "Of an ideal gas that is trapped at every collision, and then either leaves or takes this step, on 15 sites a nm².", "collisions_per_site_and_s_at_10_Pa": [5000.0, 4600.0, 4200.0], "log10_chance_per_collision": {"rev-vdW-DF2": [0.0, 0.0, 0.0], "r²SCAN+rVV10": [0.0, 0.0, 0.0], "optB88-vdW": [0.0, 0.0, 0.0], "RPBE": [0.0, 0.0, 0.0], "range": [0.0, 0.0, 0.0], "range_without_RPBE": [0.0, 0.0, 0.0]}}}, "in_rev-vdW-DF2": {"apart": {"Mo(CH2CHCH2)Cp(CO)2*": "Mo to 4 Mo; C to 1 Mo; C to 2 Mo (×3); C to 4 Mo; O to 2 Mo; O to 1 Mo", "Mo(cyclo[CCHCHCHCH])(CH2CHCH2)(CO)2*": "Mo to 3 Mo; C to 1 Mo (×2); C to 2 Mo (×3); C to 4 Mo; O to 2 Mo; O to 1 Mo", "H*": "H to 2 Mo"}, "along_the_path": {"before": {"eV_against_the_top_on_the_structures_mesh": -0.45, "parting_C12–H13_Å": 1.11, "bonded": "Mo to 3 Mo; C to 1 Mo (×2); C to 2 Mo (×2); H to 1 Mo; C to 4 Mo; O to 2 Mo; C to 3 Mo; O to 1 Mo"}, "top": {"eV_against_the_top_on_the_structures_mesh": 0.0, "parting_C12–H13_Å": 1.53, "bonded": "Mo to 3 Mo; C to 1 Mo (×2); C to 2 Mo (×2); H to 1 Mo (×2); C to 4 Mo; O to 2 Mo; C to 3 Mo; O to 1 Mo"}, "after": {"eV_against_the_top_on_the_structures_mesh": -0.51, "parting_C12–H13_Å": 2.97, "bonded": "Mo to 3 Mo; C to 1 Mo (×2); C to 2 Mo (×2); H to 1 Mo; H to 3 Mo; C to 4 Mo; O to 2 Mo; C to 3 Mo; O to 1 Mo"}}, "at_the_top": {"bonds_to_the_slab_Å": {"Mo1–Mo(s)": [2.76, 2.79, 2.88], "C2–Mo(s)": [2.26], "C5–Mo(s)": [2.42, 2.52], "C7–Mo(s)": [2.19, 2.61], "H9–Mo(s)": [2.16], "C12–Mo(s)": [2.17], "H13–Mo(s)": [1.89], "C20–Mo(s)": [2.22, 2.24, 2.25, 2.54], "O21–Mo(s)": [2.13, 2.23], "C22–Mo(s)": [2.13, 2.32, 2.44], "O23–Mo(s)": [2.09]}, "own_bonds_Å": {"Mo1–C2": 2.34, "Mo1–H4": 2.11, "C2–C5": 1.46, "C5–C7": 1.48, "Mo1–C10": 2.34, "Mo1–C12": 2.24, "C10–C12": 1.45, "Mo1–C14": 2.3, "C12–C14": 1.44, "Mo1–C16": 2.39, "C14–C16": 1.43, "Mo1–C18": 2.41, "C10–C18": 1.42, "C16–C18": 1.42, "Mo1–C20": 2.17, "C20–O21": 1.38, "Mo1–C22": 2.08, "C22–O23": 1.3}, "bader_charge_e": -3.03, "bader_charges_e": {"Mo1": 1.16, "C2": -0.36, "C5": -0.21, "C7": -0.35, "C10": -0.13, "C12": -0.36, "C14": -0.11, "C16": -0.12, "C18": -0.12, "C20": -0.34, "O21": -1.07, "C22": -0.03, "O23": -1.11}, "work_function_eV": {"clean": 4.27, "with_it": 3.72}, "d_band_centre_of_the_bonded_atoms_when_clean_eV": -0.15, "largest_move_of_a_slab_atom_Å": 0.35, "wavenumbers_cm-1": "1046i 71 102 114 124 144 160 192 207 218 249 259 276 303 306 318 360 370 378 394 401 411 415 444 449 476 552 574 617 625 648 656 799 804 816 820 829 858 878 898 940 953 969 988 1016 1020 1046 1097 1138 1171 1180 1201 1279 1320 1328 1342 1375 1392 1396 1431 2575 2621 2755 2985 3000 3099 3117 3140 3146", "structure_Å": "Mo1 0.00 0.00 1.87; C2 0.21 2.27 2.37; H3 1.01 2.41 3.12; H4 -0.68 1.75 2.83; C5 -0.21 3.49 1.70; H6 0.45 4.36 1.86; C7 -1.62 3.85 1.43; H8 -2.37 3.24 1.99; H9 -1.88 4.90 1.76; C10 -1.40 -1.36 3.16; H11 -2.47 -1.22 3.11; C12 -0.60 -2.13 2.23; H13 -0.94 -3.31 1.31; C14 0.76 -2.02 2.68; H15 1.61 -2.51 2.20; C16 0.81 -1.14 3.80; H17 1.71 -0.83 4.33; C18 -0.52 -0.75 4.10; H19 -0.82 -0.07 4.90; C20 -1.81 0.26 0.69; O21 -3.03 0.48 1.31; C22 1.95 0.01 1.15; O23 3.04 -0.40 1.73; Mo(s) 1.11 -0.51 -0.74; Mo(s) -1.17 -1.83 0.16; Mo(s) 1.15 2.02 0.33; Mo(s) -1.11 3.42 -0.65; Mo(s) -1.23 6.02 0.03; Mo(s) -1.15 0.81 -1.36; Mo(s) -3.45 -0.53 -0.63; Mo(s) -3.34 2.18 0.07; Mo(s) 3.39 -1.66 0.09"}}, "notes": ["Whatever has over nine atoms other than H is in a wider cell than the rest. Each energy is taken against its own cell's clean slab."], "run_times": ["a search for a fragment's poses with the learned potential PET-MAD (131 atoms): 2,423 s on 16 vCPUs (AMD EPYC).", "a search for a step's saddles with the learned potential PET-MAD, 2 runs (131 atoms): 2,037 to 2,708 s each on 16 vCPUs (AMD EPYC).", "rev-vdW-DF2 search for a saddle and its ends in our DFT code, with the learned potential PET-MAD choosing the steps, 3 runs (131 atoms): 1,722 to 3,726 s each on 16 vCPUs (AMD EPYC, Intel Xeon).", "rev-vdW-DF2 relaxation of a slab in our DFT code (108 atoms): 110 s on 16 vCPUs (AMD EPYC).", "rev-vdW-DF2 single point on a slab in our DFT code, with a search for lower electronic states, 3 runs (108 to 131 atoms): 54 to 1,537 s each on 16 vCPUs (AMD EPYC, Intel Xeon).", "r²SCAN+rVV10 single point on a slab in our DFT code, with a search for lower electronic states, 2 runs (108 to 131 atoms): 330 to 369 s each on 16 vCPUs (AMD EPYC, Intel Xeon).", "optB88-vdW single point on a slab in our DFT code, with a search for lower electronic states, 2 runs (108 to 131 atoms): 64 to 178 s each on 16 vCPUs (AMD EPYC, Intel Xeon).", "RPBE single point on a slab in our DFT code, with a search for lower electronic states, 2 runs (108 to 131 atoms): 70 to 75 s each on 16 vCPUs (AMD EPYC).", "searches for saddles and their ends with a learned potential, and not DFT (131 atoms): 33 s on one shared H100.", "rev-vdW-DF2 force constants of an adsorbate by finite differences in our DFT code, 4 runs (131 atoms): 1,570 to 4,577 s each on 16 vCPUs (AMD EPYC, Intel Xeon)."]}